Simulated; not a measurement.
{"formula": "In2Ti6Si2O(PO4)12", "space_group": "R-3", "property": "elastic stiffness", "method": {"name": "r²SCAN, from the stresses under strains of about 1% with the atoms relaxed, at 0 K", "program": "dft", "known_error": "In our tests of r²SCAN on semiconductors and insulators without moments, the bulk modulus was typically 6% from the measured one (167 crystals), and the shear modulus 4%, mostly too high (57)."}, "notes": ["The constants are the independent ones, in Voigt's notation, with x along a and y in the plane of a and b.", "The first three moduli are a polycrystal's, as Hill's means of Reuss's and Voigt's bounds, and they give the sound speeds and the Debye temperature. The hydrostatic bulk modulus is a single crystal's, in the limit of zero pressure. The minimum conductivity is Cahill's estimate of what vibrations alone would carry in the same solid fully disordered, at high temperature, and isn't the crystal's.", "An elastically stable crystal can still have unstable vibrations.", "The remaining notes are on the crystal's structure and ground state.", "In a wide-gap oxide of Ti, V, Nb, Ta, Mo or W, the gap in r²SCAN is typically 0 to 15% below the measured edge of absorption, by our tests."], "values": {"bulk_modulus_GPa": 79.0, "shear_modulus_GPa": 49.4, "young_modulus_GPa": 123, "poisson_ratio": 0.24, "elastically_stable": true, "elastic_constants_GPa": {"C11": 152, "C12": 33.2, "C13": 57.5, "C33": 112, "C44": 53.5, "C14": -1.9, "C15": -0.2}, "density_g_per_cm3": 3.08, "hydrostatic_bulk_modulus_GPa": 78.8, "bulk_modulus_bounds_GPa": [78.8, 79.1], "shear_modulus_bounds_GPa": [47.7, 51.1], "universal_anisotropy_index": 0.36, "bulk_over_shear_modulus": 1.6, "young_moduli_along_x_y_z_GPa": [122, 122, 76.0], "linear_compressibilities_along_x_y_z_per_TPa": [3.85, 3.85, 4.99], "longitudinal_sound_speed_km_per_s": 6.86, "transverse_sound_speed_km_per_s": 4.01, "mean_sound_speed_km_per_s": 4.45, "debye_temperature_K": 561, "minimum_lattice_thermal_conductivity_W_per_m_K": 1.5}, "structure": {"cell": {"a": 8.499, "c": 44.765}, "sites": [["In", "6c", 0, 0, 0.3271], ["Ti", "6c", 0, 0, 0.1563], ["Ti", "6c", 0, 0, 0.2563], ["Ti", "6c", 0, 0, 0.4305], ["Si", "6c", 0, 0, 0.0357], ["P", "18f", 0.0013, 0.2859, 0.7928], ["P", "18f", 0.0008, 0.295, 0.6226], ["O", "3a", 0, 0, 0], ["O", "18f", 0.0005, 0.187, 0.4531], ["O", "18f", 0.0038, 0.1881, 0.5962], ["O", "18f", 0.0167, 0.184, 0.951], ["O", "18f", 0.0316, 0.2016, 0.7637], ["O", "18f", 0.0387, 0.1909, 0.2903], ["O", "18f", 0.0399, 0.2371, 0.6524], ["O", "18f", 0.0578, 0.8479, 0.8675], ["O", "18f", 0.061, 0.8531, 0.1823]], "relaxed_in": "r²SCAN", "starting_structure": "a calculated one from the Materials Project"}, "ground_state": {"method": "r²SCAN", "program": "dft", "energy_above_hull_meV_per_atom": 0, "magnetic_order": "none"}, "run_times": {"this_property": ["r²SCAN relaxation in a fixed cell for the elastic constants, 5 runs (71 atoms, 25 k-points): from 18 s (2 steps) to 2.6 min (8 steps) on 16 vCPUs, summing to 9.1 min."]}}